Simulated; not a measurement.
{"formula": "Li2PuAsN", "space_group": "I4/mcm", "property": "Bader charges", "method": {"name": "r²SCAN, with Bader's analysis of the density", "program": "our DFT code", "known_error": "In our tests on over 100 crystals, our DFT code's and VASP's mean charges of an element differed by 0.01 e in the median, and by about 0.3 e at most, in perchlorates, where our DFT code's match a calculation with all the electrons."}, "notes": ["A Bader charge is not an oxidation state: in a salt it's usually smaller, and in an alloy it also counts how the atoms share the space.", "Our own script averages the atoms' charges, and gives any maximum of the density on a bond between two like atoms of a non-metal or metalloid to those atoms.", "The values leave out spin–orbit coupling.", "The remaining notes are on the crystal's structure and ground state.", "A partly filled 5f shell has several states in r²SCAN, and a calculation can end in one that is up to 0.1 eV per atom above the lowest, with another gap and another ranking of the magnetic orders.", "r²SCAN puts the filled 5f levels of plutonium too high and the empty ones too low, so the real gap may be much wider than r²SCAN's.", "The ground state's two gaps alone don't show whether spin–orbit coupling has inverted the bands.", "With spin–orbit coupling a gap in r²SCAN is usually too narrow, unless the bands are inverted, so it needn't be nearer the real one than the gap without.", "r²SCAN can choose the wrong magnetic order, or give one to a crystal that really has none."], "caution": "The crystal's structure or ground state is in some doubt; see the notes after the results.", "values": {"mean_charges_e": {"Li": 0.87, "Pu": 1.7, "As": -1.77, "N": -1.68}, "mean_basin_volumes_Å3": {"Li": 3.5, "Pu": 19.6, "As": 34.0, "N": 17.7}}, "structure": {"cell": {"a": 5.968, "c": 8.782}, "sites": [["Li", "8h", 0.1752, 0.6752, 0], ["Pu", "4a", 0, 0, 0.25], ["As", "4b", 0, 0.5, 0.25], ["N", "4c", 0, 0, 0]], "relaxed_in": "r²SCAN", "starting_structure": "a calculated one from the Alexandria database"}, "ground_state": {"method": "r²SCAN", "program": "our DFT code", "energy_above_hull_meV_per_atom": 34, "magnetic_order": "antiferromagnetic"}, "notes_on_the_results": {"notes": ["The remaining notes are on the crystal's structure and ground state.", "The ground state's moments on plutonium are the spins alone, without the orbital moments that spin–orbit coupling brings. The real moments on plutonium, and their order, may be quite different, or they may vanish.", "In its magnetic order, a distortion strains the crystal by up to 0.8% and shifts atoms by up to 0.01 Å, which is averaged out in the structure that is given."]}, "run_times": {"this_property": ["Our DFT code, r²SCAN single point with Bader charges (20 atoms, 144 k-points, spin-polarised): 40 s on 16 vCPUs (Intel Xeon)."]}}